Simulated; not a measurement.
{"formula": "Sc4Ir3Pd", "space_group": "P4/mmm", "property": "plasma frequency and Fermi velocity", "method": {"name": "r²SCAN", "program": "The DFT code and BoltzTraP2 26.3.1", "known_error": "In our tests on 28 metals, its plasma frequencies missed the measured ones by 13% in the median and were mostly too high, most of all in the magnets Fe and FeSn, at 1.7 and 2.6 times the measured."}, "notes": ["BoltzTraP2 interpolated the bands from 160 irreducible k-points. The sums over the Fermi surface are at 300 K, without spin–orbit coupling. The plasma frequency is Drude's, unscreened. All electrons are taken to have one mean free path λ, which isn't calculated. Correlations that make electrons heavier are left out."], "structure": {"cell": {"a": 4.52, "c": 6.601}, "sites": [["Sc", "4i", 0, 0.5, 0.2479], ["Ir", "1a", 0, 0, 0], ["Ir", "1b", 0, 0, 0.5], ["Ir", "1c", 0.5, 0.5, 0], ["Pd", "1d", 0.5, 0.5, 0.5]], "relaxed_in": "r²SCAN", "starting_structure": "a calculated one from the Alexandria database"}, "values": {"plasma_frequency_eV": 4.83, "rms_fermi_velocity_1e5_m_per_s": 5.96, "resistivity_times_mean_free_path_1e-16_ohm_m2": 14.1, "lowest_plasma_frequency_eV": 4.1, "highest_plasma_frequency_eV": 6.02, "resistivity_times_mean_free_path_along_best_axis_1e-16_ohm_m2": 8.98, "resistivity_times_mean_free_path_along_worst_axis_1e-16_ohm_m2": 19.8}, "ground_state": {"method": "r²SCAN", "program": "dft", "energy_above_hull_meV_per_atom": 6, "magnetic_order": "none"}, "notes_on_the_results": {"notes": ["The plasma frequency is 4.10 eV in the ab plane and 6.02 along c, with a root mean square of 4.83. On their own k-mesh, these sums have 0.42 states per eV and atom at the Fermi level.", "The resistivity times λ is 19.8 × 10⁻¹⁶ Ω m² in the ab plane and 8.98 along c, with a harmonic mean of 14.1."]}, "run_times": {"this_property": ["r²SCAN single point with band energies, 2 runs (8 atoms, 360 k-points): 17 s (bands at 63 k-points) and 21 s (bands at 160 k-points) on 4 vCPUs (AMD EPYC).", "r²SCAN single point with band energies (8 atoms, 360 k-points, bands at 320 k-points): 9 s on 16 vCPUs (AMD EPYC).", "BoltzTraP2, band interpolation and Boltzmann transport, 2 runs (8 atoms): 10 s (7 bands, 63 irreducible k-points) and 11 s (8 bands, 160 irreducible k-points) on 4 vCPUs (Intel Xeon).", "Together these used 6.3 vCPU-minutes."]}}